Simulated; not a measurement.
{"formula": "CuMgMn4O8", "space_group": "P1", "property": "magnetic ground state among collinear orders", "method": {"name": "r²SCAN+U (U = 1.7 eV on Mn)", "program": "dft", "known_error": "On oxides and halides with a U in our tests, it told rightly whether a magnet has a net moment or is an antiferromagnet in 158 of 184, missed measured ordered moments by 0.3 μB on average, and gave an order to 10 of 11 that really have none. Its competing phases and elements may have used any of our builds. Put on one zero, their energies agreed within 0.13 meV per atom in nine of ten, but about one magnetic run in fifty ended in another state."}, "notes": ["The moments are spins alone, and a site's is that within a sphere whose radius is about 0.4 of its atom's shortest bond.", "A label such as Mn4 counts that element's sites, in the structure's order.", "r²SCAN binds monovalent Cu in oxides too weakly against divalent Cu and the metal, by about 0.1 eV for each Cu atom in our test against measurement. So it makes Cu₂O unstable against CuO and Cu, though the real one is stable.", "With a U, an order of the d orbitals can distort a crystal far more than it really does."], "caution": "Some of these results are doubtful; see the notes after them.", "values": {"magnetic_order": "ferrimagnetic", "kind_of_order_is_decided_in_this_method": true, "net_moment_μB_per_formula_unit": 7.0, "magnetisation_T": 0.54, "site_moments_μB": {"Cu": -0.65, "Mn4": 3.34, "Mn1": 3.93, "Mn3": -3.3, "Mn2": 2.76, "O7": 0.05, "O2": 0.04, "O1": -0.12, "O5": -0.09, "O8": -0.11, "O4": -0.1}, "list_of_orders_from_another_structure_or_filling": [{"order": "Cu opposed to Mn (spins opposed in all of the Cu–Mn pairs at 2.85 Å, none of the Mn–Mn pairs at 2.88 Å, all of the Cu–Mn pairs at 2.91 Å and none of the Mn–Mn pairs at 3.05 Å)", "energy_meV_per_magnetic_atom": -16.8}, {"order": "spins opposed in none of the Cu–Mn pairs at 2.85 Å, none of the Mn–Mn pairs at 2.88 Å, all of the Cu–Mn pairs at 2.91 Å and none of the Mn–Mn pairs at 3.05 Å", "energy_meV_per_magnetic_atom": -9.3}, {"order": "spins opposed in none of the Cu–Mn pairs at 2.85 Å, all of the Mn–Mn pairs at 2.88 Å, none of the Cu–Mn pairs at 2.91 Å and half of the Mn–Mn pairs at 3.05 Å", "energy_meV_per_magnetic_atom": -8.4}, {"order": "the ground state's order (spins opposed in all of the Cu–Mn pairs at 2.85 Å, all of the Mn–Mn pairs at 2.88 Å, all of the Cu–Mn pairs at 2.91 Å and half of the Mn–Mn pairs at 3.05 Å)", "energy_meV_per_magnetic_atom": -3.2}, {"order": "parallel spins", "energy_meV_per_magnetic_atom": 0}]}, "structure": {"cell": {"a": 5.763, "b": 5.767, "c": 6.073, "alpha": 118.2, "beta": 117.16, "gamma": 90.84}, "sites": [["Cu", "1a", 0, 0, 0], ["Mg", "1a", 0.608, 0.363, 0.2258], ["Mn", "1a", 0.3888, 0.6358, 0.7724], ["Mn", "1a", 0.5002, 0.9996, 0.5], ["Mn", "1a", 0.9979, 0.9997, 0.4997], ["Mn", "1a", 0.9997, 0.4976, 0.9997], ["O", "1a", 0.2106, 0.2489, 0.985], ["O", "1a", 0.2469, 0.7738, 0.4957], ["O", "1a", 0.2585, 0.2225, 0.5099], ["O", "1a", 0.2706, 0.7827, 0.0725], ["O", "1a", 0.7265, 0.2183, 0.93], ["O", "1a", 0.7365, 0.7702, 0.4819], ["O", "1a", 0.7481, 0.2255, 0.4967], ["O", "1a", 0.7925, 0.7516, 0.0166]], "relaxed_in": "r²SCAN+U (U = 1.7 eV on Mn)", "starting_structure": "a calculated one from the Materials Project"}, "ground_state": {"method": "r²SCAN+U", "program": "dft", "energy_above_hull_meV_per_atom": 42}, "notes_on_the_results": {"notes": ["By their coarse meshes of k-points, the list's energies can be several meV off.", "The runs in the list of orders had another structure, spin state or filling of the orbitals than the ground state, so their energies don't measure the coupling of its spins.", "The crystal's relaxation began in space group Cm with 14 atoms in the primitive cell, and didn't keep that symmetry.", "Spins are opposed in all of the Mn2–Mn3 pairs at 2.87 Å and in all of the Cu–Mn4 pairs at 2.87 Å.", "This is the lowest state found from 36 collinear starts. The list's distances and energies, per Cu or Mn atom, are from rougher runs with fewer k-points, on the structure to which parallel spins first relaxed. With the two compared states relaxed and with the full k-points, this state lies 35 meV per Cu or Mn atom below parallel spins. The order that is lowest in the list was relaxed too, and ended clearly higher. The list leaves out further states, from −7.6 up.", "This order ends lower than in the list, after a relaxation that strains the crystal by up to 1.3% and shifts atoms by up to 0.15 Å.", "Parallel spins gain 21 meV per Cu or Mn atom by a distortion that changes the crystal's symmetry, to which an opposed order led, and the comparison allows for that.", "The electrons with a U may settle in several states, and this is the lowest that a search found in this cell. The orbitals with a U have less symmetry than the starting structure, and the atoms were free to follow.", "The crystal has moments on Cu, which has no U, and in our tests on such compounds the gap in r²SCAN+U was typically a third of HSE06's."]}}